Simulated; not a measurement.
{"formula": "Hf2RhAg3", "space_group": "P4mm", "property": "altermagnetism and spin splitting", "method": {"name": "r²SCAN", "program": "dft", "known_error": "Its classing of a given order agreed with a second analysis for all 137 antiferromagnets in our tests, so it is as sure as the calculated order and structure."}, "notes": ["The values leave out spin–orbit coupling."], "caution": "The crystal's structure or ground state is in some doubt; see the notes after the results.", "structure": {"cell": {"a": 3.469, "c": 8.867}, "sites": [["Hf", "1a", 0, 0, 0], ["Hf", "1b", 0.5, 0.5, 0.4753], ["Rh", "1a", 0, 0, 0.3357], ["Ag", "1a", 0, 0, 0.6627], ["Ag", "1b", 0.5, 0.5, 0.1607], ["Ag", "1b", 0.5, 0.5, 0.8229]], "relaxed_in": "r²SCAN", "starting_structure": "a calculated one from the Open Quantum Materials Database"}, "values": {"is_altermagnet": false, "largest_spin_moment_within_a_sphere_μB": 0.19}, "ground_state": {"method": "r²SCAN", "program": "dft", "energy_above_hull_meV_per_atom": 98, "magnetic_order": "antiferromagnetic", "kind_of_order_is_decided_in_this_method": false}, "notes_on_the_results": {"notes": ["In the calculated order, spins are parallel out to 7.76 Å, and opposed in all of the Hf1–Hf1 pairs at 8.87 Å and in all at 9.52 Å. An element's sites are numbered as they come in the structure. The real crystal's pattern can be another.", "It isn't an altermagnet, since a translation takes one spin's atoms to the other's, which makes the two spins' bands the same at every k-point. None of the orders that were searched is one.", "The remaining notes are on the crystal's structure and ground state.", "The magnetic order is undecided, since the lowest states are too close to rank with confidence. DFT often gives a metal weak moments that the real one lacks, so this one's may not be real."]}}